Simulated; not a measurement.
{"formula": "Pd3CuAl2", "space_group": "P4/mmm", "property": "relaxed structure and formation energy", "method": {"name": "r²SCAN", "program": "dft", "known_error": "On alloys and other crystals with few anions or none in our tests, it missed measured formation enthalpies by 0.05 eV per atom and volumes by 1.5% on average. Its competing phases and elements may have used any of our builds. Put on one zero, their energies agreed within 0.13 meV per atom in nine of ten, but about one magnetic run in fifty ended in another state."}, "notes": ["A learned potential took the relaxation's first steps, and DFT finished it. No distortion of lower symmetry was looked for, except any that an order of spins or orbitals brings, so the crystal may be unstable against one.", "The hull is built from a list of measured and predicted phases of these elements, in the same method. Most of those were relaxed by a learned potential and then loosely by DFT, which in a few left the potential's cell as it was.", "In our tests the cohesive energies of 22 transition metals missed by 0.4 eV per atom on average, and a compound carries its elements' errors in proportion.", "The states at the Fermi level are averaged over about 0.1 eV.", "A label such as Pd1 counts that element's sites, in the structure's order.", "The formation energy is relative to fcc Pd (ferromagnetic in r²SCAN, unlike the real metal; the moments lower that metal by about 10 meV per Pd atom), fcc Cu and fcc Al.", "Our list of phases has no other structure of this formula, so none was compared."], "structure": {"cell": {"a": 3.045, "c": 8.935}, "sites": [["Pd", "1a", 0, 0, 0], ["Pd", "2g", 0, 0, 0.3311], ["Cu", "1d", 0.5, 0.5, 0.5], ["Al", "2h", 0.5, 0.5, 0.1739]], "relaxed_in": "r²SCAN", "before_relaxation": {"source": "a calculated one from the Alexandria database", "space_group": "P4/mmm", "cell": {"a": 3.029, "c": 9.321}, "sites": [["Pd", "1a", 0, 0, 0], ["Pd", "2g", 0, 0, 0.3282], ["Cu", "1d", 0.5, 0.5, 0.5], ["Al", "2h", 0.5, 0.5, 0.1727]]}}, "values": {"formation_energy_eV_per_atom": -0.706, "energy_above_hull_meV_per_atom": 30, "cohesive_energy_eV_per_atom": 4.6, "band_gap_eV": 0.0, "states_at_fermi_level_per_eV_per_atom": 0.35, "unenhanced_sommerfeld_coefficient_mJ_per_K2_per_mol_of_atoms": 0.82, "density_g_per_cm3": 8.75, "volume_Å3_per_atom": 13.81, "magnetic_order": "none", "dimensions_of_bonding": 3, "is_polar": false, "nearest_neighbours_Å": {"Pd–Al": 2.57, "Pd–Cu": 2.63}, "neighbours": {"Pd1": "8 Al at 2.66 Å and 6 Pd (2 at 2.96 and 4 at 3.05 Å)", "Pd2": "4 Al at 2.57 Å, 4 Cu at 2.63 Å and 6 Pd (1 at 2.96, 1 at 3.02 and 4 at 3.05 Å)", "Cu": "8 Pd at 2.63 Å, 2 Al at 2.91 Å and 4 Cu at 3.05 Å", "Al": "8 Pd (4 at 2.57 and 4 at 2.66 Å), 1 Cu at 2.91 Å and 5 Al (4 at 3.05 and 1 at 3.11 Å)"}, "lowest_mixture_of_other_formulas": [{"formula": "Pd2CuAl", "space_group": "I4/mmm", "share_of_atoms": 0.667, "formation_energy_eV_per_atom": -0.64, "structure_is_from": "OQMD"}, {"formula": "PdAl", "space_group": "P2_13", "share_of_atoms": 0.333, "formation_energy_eV_per_atom": -0.926, "structure_is_from": "the Materials Project"}], "energy_above_that_mixture_meV_per_atom": 30}, "notes_on_the_results": {"notes": ["The relaxed crystal is itself among the listed phases, one from Alexandria.", "No lower state came from starting with parallel spins."]}, "run_times": {"relaxation_and_ground_state": ["The learned potential PET-MAD, first guess at the structure, which DFT may not use (6 atoms): 12 s on 4 vCPUs (AMD EPYC).", "r²SCAN single point, 5 runs (6 atoms): from 7 s (384 k-points, light settings) to 12 s (968 k-points) on 4 vCPUs (AMD EPYC), summing to 46 s.", "r²SCAN relaxation (6 atoms, 432 k-points, 6 steps): 17 s on 4 vCPUs (AMD EPYC).", "r²SCAN relaxation (6 atoms, 968 k-points, 7 steps): 10 s on 16 vCPUs (AMD EPYC).", "r²SCAN single point with band energies (6 atoms, 486 k-points, bands at 247 k-points): 16 s on 4 vCPUs (AMD EPYC).", "Together these used 8.7 vCPU-minutes."]}}